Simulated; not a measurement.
{"formula": "VSb(SeO3)4", "space_group": "P2_1/c", "property": "Bader charges", "method": {"name": "r²SCAN, with Bader's analysis of the density", "program": "our DFT code", "known_error": "In our tests on over 100 crystals, our DFT code's and VASP's mean charges of an element differed by 0.01 e in the median, and by about 0.3 e at most, in perchlorates, where our DFT code's match a calculation with all the electrons."}, "notes": ["A Bader charge is not an oxidation state: in a salt it's usually smaller, and in an alloy it also counts how the atoms share the space.", "Our own script averages the atoms' charges, and gives any maximum of the density on a bond between two like atoms of a non-metal or metalloid to those atoms.", "The values leave out spin–orbit coupling.", "The remaining notes are on the crystal's structure and ground state.", "r²SCAN can choose the wrong magnetic order, or give one to a crystal that really has none."], "caution": "The crystal's structure or ground state is in some doubt; see the notes after the results.", "values": {"mean_charges_e": {"V": 2.01, "Sb": 3.12, "Se": 2.11, "O": -1.13}, "mean_basin_volumes_Å3": {"V": 7.8, "Sb": 8.9, "Se": 16.3, "O": 15.2}}, "structure": {"cell": {"a": 8.05, "b": 8.091, "c": 8.108, "beta": 90.73}, "sites": [["V", "2a", 0, 0, 0], ["Sb", "2d", 0.5, 0, 0.5], ["Se", "4e", 0.1607, 0.1708, 0.3296], ["Se", "4e", 0.3252, 0.6664, 0.3337], ["O", "4e", 0.0285, 0.0351, 0.2413], ["O", "4e", 0.0339, 0.2408, 0.9674], ["O", "4e", 0.2463, 0.5362, 0.4701], ["O", "4e", 0.2592, 0.0277, 0.4664], ["O", "4e", 0.4661, 0.5328, 0.2409], ["O", "4e", 0.4741, 0.7415, 0.9631]], "relaxed_in": "r²SCAN", "starting_structure": "a calculated one from the Alexandria database"}, "ground_state": {"method": "r²SCAN", "program": "our DFT code", "energy_above_hull_meV_per_atom": 0, "magnetic_order": "ferromagnetic", "kind_of_order_is_decided_in_this_method": false}, "notes_on_the_results": {"notes": ["The remaining notes are on the crystal's structure and ground state.", "The magnetic order is undecided, since the lowest states are too close to rank with confidence.", "Without a U, the gap in r²SCAN of a compound with moments on an open d shell can be several times too narrow."]}, "run_times": {"this_property": ["Our DFT code, r²SCAN single point with Bader charges (36 atoms, 96 k-points, spin-polarised): 79 s on 16 vCPUs (AMD EPYC)."]}}